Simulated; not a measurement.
{"formula": "WFeB2", "space_group": "Amm2", "property": "orbital make-up of the electronic states", "method": {"name": "r²SCAN, with Löwdin's projections of the states", "program": "our DFT code", "known_error": "In our tests on 61 crystals, our DFT code and VASP agreed within 0.05 eV on a centre and 1 point on a share nine times in ten, but another choice of orbitals often changes a share by 10 to 60% of itself, and typically moves a centre by 0.1 eV, or by 0.3 for an early metal's d and 0.7 for a metal's p."}, "notes": ["Our DFT code projects the states on free atoms' orbitals, made orthogonal by Löwdin's method, and our own script averages over energy, so counts and shares are approximate.", "A shell's centre is the mean energy of the middle 80% of its filled states, over all its element's atoms, and its marks are the means around their 10% and 90% points. Its count includes its share of the bonds, so a formally empty shell has one too.", "Energies are from the Fermi level, and states are counted down to −12 eV, or −17 for W 5d and B 2p. A shell may have gaps between its marks, so its centre is a mean and needn't be a level. Weight in a distant band can pull a mark far out, and the centre too.", "Densities of states are of both spins, and are converged to about 5%, except beside narrow peaks and in dips. Those at the Fermi level are averaged over about 0.1 eV, so beside a steep edge they take in its tail.", "The rest of the states lies in shells that aren't named, such as most elements' outer s, or in no orbital, as between the atoms. Most metals' empty p shells aren't projected on, so their neighbours' counts and shares take in part of that weight.", "These states are calculated without spin–orbit coupling, which would split W 5d.", "The remaining notes are on the crystal's structure and ground state.", "r²SCAN puts the magnetic metals Cr, Fe and Co too low in energy beside many of their compounds, so one that has been made can seem unstable, most of all where that element is among its competing phases.", "r²SCAN can give a metal moments that are too large, or that the real one lacks, and can choose the wrong order."], "caution": "The crystal's structure or ground state is in some doubt; see the notes after the results.", "structure": {"cell": {"a": 3.023, "b": 3.099, "c": 8.01}, "sites": [["W", "2a", 0, 0, 0], ["Fe", "2b", 0.5, 0, 0.2874], ["B", "2a", 0, 0, 0.715], ["B", "2b", 0.5, 0, 0.5864]], "relaxed_in": "r²SCAN", "starting_structure": "a calculated one from the Alexandria database"}, "values": {"filled_shells": {"W 5d": {"electrons_per_atom": 5.0, "centre_eV": -4.18, "lower_mark_eV": -8.5, "upper_mark_eV": -0.9}, "Fe 3d": {"electrons_per_atom": 6.7, "centre_eV": -3.24, "lower_mark_eV": -5.8, "upper_mark_eV": -0.9}, "B 2p": {"electrons_per_atom": 2.6, "centre_eV": -5.81, "lower_mark_eV": -10.2, "upper_mark_eV": -2.6}}, "states_at_the_fermi_level_per_eV_per_atom": 0.41, "mean_states_per_eV_per_atom_in_ranges_from_the_fermi_level": {"−1.5 to 0 eV": 0.35, "−0.3 to 0 eV": 0.4, "0 to 0.3 eV": 0.4, "0 to 1.5 eV": 0.58}, "shares_at_the_fermi_level_percent": {"Fe 3d": 48, "W 5d": 37, "B 2p": 11, "the rest": 4}, "states_at_the_fermi_level_per_eV_per_atom_of_its_element": {"W 5d": 0.61, "Fe 3d": 0.8, "B 2p": 0.089}}, "ground_state": {"method": "r²SCAN", "program": "our DFT code", "energy_above_hull_meV_per_atom": 59, "magnetic_order": "ferromagnetic", "kind_of_order_is_decided_in_this_method": false}, "notes_on_the_results": {"notes": ["Within 1.5 eV of the Fermi level the density of states, per eV and atom and averaged over about 0.1 eV, is highest (0.88) at +1.10 eV. Within 1.5 eV of the Fermi level it is lowest (0.28) at −1.20 eV.", "The remaining notes are on the crystal's structure and ground state.", "The magnetic order is undecided, since the lowest states are too close to rank with confidence."]}, "run_times": {"this_property": ["Our DFT code, r²SCAN single point with density of states (4 atoms, 12×12×12 k-mesh, 11,638-point k-mesh for the density of states, spin-polarised): 26 s on 16 vCPUs (AMD EPYC)."]}}